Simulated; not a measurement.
{"formula": "C14H12N2O6", "space_group": "P2_1/c", "property": "orbital make-up of the electronic states", "method": {"name": "r²SCAN+rVV10, with Löwdin's projections of the states", "program": "our DFT code", "known_error": "In our tests on 61 crystals, our DFT code and VASP agreed within 0.05 eV on a centre and 1 point on a share nine times in ten, but another choice of orbitals often changes a share by 10 to 60% of itself, and typically moves a centre by 0.1 eV, or by 0.3 for an early metal's d and 0.7 for a metal's p."}, "notes": ["Our DFT code projects the states on free atoms' orbitals, made orthogonal by Löwdin's method, and our own script averages over energy, so counts and shares are approximate.", "A shell's centre is the mean energy of the middle 80% of its filled states, over all its element's atoms, and its marks are the means around their 10% and 90% points. Its count includes its share of the bonds, so a formally empty shell has one too.", "What a shell has below the lowest energy that is counted, as in the 2s bands of N, O and F, is left out, so its count can be short.", "Energies are from the valence-band top, and states are counted down to −12 eV. A shell may have gaps between its marks, so its centre is a mean and needn't be a level. Weight in a distant band can pull a mark far out, and the centre too.", "The shares of the highest filled and the lowest empty state are means over any states that are degenerate with them. Those within 0.3 eV can differ, since a flatter band nearby can outweigh that state.", "The rest of the states lies in shells that aren't named, such as most elements' outer s, or in no orbital, as between the atoms.", "The remaining notes are on the crystal's structure and ground state.", "In a crystal of molecules, the gap in r²SCAN+rVV10 was typically 35 to 45% narrower than by G₀W₀ in our tests."], "structure": {"cell": {"a": 9.017, "b": 7.024, "c": 12.988, "beta": 129.49}, "sites": [["C", "4e", 0.001, 0.0357, 0.1984], ["C", "4e", 0.029, 0.2086, 0.9469], ["C", "4e", 0.1129, 0.0865, 0.9111], ["C", "4e", 0.167, 0.7044, 0.6245], ["C", "4e", 0.1981, 0.0364, 0.2719], ["C", "4e", 0.2791, 0.5817, 0.7336], ["C", "4e", 0.3951, 0.527, 0.4534], ["H", "4e", 0.0625, 0.6299, 0.2734], ["H", "4e", 0.1216, 0.1982, 0.5319], ["H", "4e", 0.2346, 0.7047, 0.0975], ["H", "4e", 0.2894, 0.1273, 0.3582], ["H", "4e", 0.3344, 0.5041, 0.3499], ["H", "4e", 0.3766, 0.676, 0.4681], ["O", "4e", 0.3054, 0.0957, 0.9873], ["O", "4e", 0.4162, 0.5079, 0.0832], ["O", "4e", 0.4488, 0.1494, 0.74], ["N", "4e", 0.4842, 0.5741, 0.8082]], "relaxed_in": "r²SCAN+rVV10", "starting_structure": "a measured one from the Crystallography Open Database"}, "values": {"filled_shells": {"C 2p": {"electrons_per_atom": 2.8, "centre_eV": -4.8, "lower_mark_eV": -9.4, "upper_mark_eV": -0.8}, "H 1s": {"electrons_per_atom": 0.7, "centre_eV": -5.57, "lower_mark_eV": -9.8, "upper_mark_eV": -2.5}, "O 2p": {"electrons_per_atom": 4.3, "centre_eV": -3.64, "lower_mark_eV": -8.1, "upper_mark_eV": -0.9}, "N 2p": {"electrons_per_atom": 1.9, "centre_eV": -7.61, "lower_mark_eV": -8.7, "upper_mark_eV": -6.0}}, "shares_within_0.3_eV_of_the_valence_band_top_percent": {"C 2p": 62, "O 2p": 33, "H 1s": 3, "the rest": 1}, "shares_within_0.3_eV_of_the_conduction_band_bottom_percent": {"O 2p": 44, "N 2p": 27, "C 2p": 26, "H 1s": 1, "the rest": 3}, "shares_of_the_highest_filled_state_percent": {"C 2p": 61, "O 2p": 35, "H 1s": 2, "the rest": 1}, "shares_of_the_lowest_empty_state_percent": {"O 2p": 45, "N 2p": 26, "C 2p": 25, "H 1s": 1, "the rest": 2}}, "ground_state": {"method": "r²SCAN+rVV10", "program": "our DFT code", "energy_above_hull_meV_per_atom": 428, "magnetic_order": "none"}, "notes_on_the_results": {"notes": ["The remaining notes are on the crystal's structure and ground state.", "Its volume ends 8% smaller than in the measured structure from which it began. The calculation leaves out thermal and zero-point expansion."]}, "run_times": {"this_property": ["Our DFT code, r²SCAN+rVV10 single point with density of states (68 atoms, 36 k-points, 336-point k-mesh for the density of states): 2.6 min on 16 vCPUs (Intel Xeon)."]}}